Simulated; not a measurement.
{"formula": "Sc8ZnC4", "space_group": "C2/m", "property": "Bader charges", "method": {"name": "r²SCAN, with Bader's analysis of the density", "program": "our DFT code", "known_error": "In our tests on over 100 crystals, our DFT code's and VASP's mean charges of an element differed by 0.01 e in the median, and by about 0.3 e at most, in perchlorates, where our DFT code's match a calculation with all the electrons."}, "notes": ["Sites are numbered by element in the order of the structure's list, and are given only where an element's atoms differ by 0.05 e or more.", "A Bader charge is not an oxidation state: in a salt it's usually smaller, and in an alloy it also counts how the atoms share the space.", "Our own script averages the atoms' charges, and gives any maximum of the density on a bond between two like atoms of a non-metal or metalloid to those atoms.", "Electrons between the atoms, as in an electride, count as an atom's unless the density has a maximum there."], "caution": "The crystal's structure or ground state is in some doubt; see the notes after the results.", "structure": {"cell": {"a": 16.116, "b": 3.356, "c": 11.146, "beta": 132.57}, "sites": [["Sc", "4i", 0.0429, 0, 0.7261], ["Sc", "4i", 0.3024, 0, 0.9412], ["Sc", "4i", 0.3417, 0, 0.6634], ["Sc", "4i", 0.3592, 0, 0.4027], ["Zn", "2a", 0, 0, 0], ["C", "4i", 0.1486, 0, 0.4663], ["C", "4i", 0.3321, 0, 0.1732]], "relaxed_in": "r²SCAN", "starting_structure": "a calculated one from the Alexandria database"}, "values": {"mean_charges_e": {"Sc": 1.44, "Zn": -1.88, "C": -2.42}, "charges_of_unlike_sites_e": {"Sc1": 1.35, "Sc2": 1.54, "Sc3": 1.54, "Sc4": 1.35}, "mean_basin_volumes_Å3": {"Sc": 13.1, "Zn": 39.0, "C": 19.6}}, "ground_state": {"method": "r²SCAN", "program": "our DFT code", "energy_above_hull_meV_per_atom": 72, "magnetic_order": "ferromagnetic"}, "notes_on_the_results": {"notes": ["The remaining notes are on the crystal's structure and ground state.", "DFT often gives a metal weak moments that the real one lacks, so this one's may not be real."]}, "run_times": {"this_property": ["Our DFT code, r²SCAN single point with Bader charges (13 atoms, 432 k-points, spin-polarised): 78 s on 16 vCPUs (AMD EPYC)."]}}